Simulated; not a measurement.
{"formula": "La3Si2O8Cl", "space_group": "C2/c", "property": "band gap", "method": {"name": "HSE06, without phonons or spin–orbit coupling, but for the values that name the coupling", "program": "dft"}, "structure": {"cell": {"a": 14.547, "b": 6.53, "c": 8.855, "beta": 98.39}, "sites": [["La", "4e", 0, 0.0676, 0.25], ["La", "8f", 0.1849, 0.3963, 0.67], ["Si", "8f", 0.1583, 0.0557, 0.0265], ["O", "8f", 0.0789, 0.1209, 0.5323], ["O", "8f", 0.145, 0.2354, 0.1467], ["O", "8f", 0.1545, 0.1175, 0.8486], ["O", "8f", 0.2412, 0.4435, 0.4187], ["Cl", "4e", 0, 0.5257, 0.25]], "relaxed_in": "r²SCAN", "starting_structure": "a measured one from the Crystallography Open Database"}, "values": {"band_gap_eV": 6.92, "gap_type": "direct", "valence_top_at": "Γ", "conduction_bottom_at": "Γ", "least_direct_gap_eV": 6.92, "band_gap_with_spin_orbit_eV": 6.83}, "ground_state": {"method": "r²SCAN", "program": "dft", "energy_above_hull_meV_per_atom": 0, "band_gap_eV": 5.3, "magnetic_order": "none"}, "notes_on_the_results": {"notes": ["The gap with spin–orbit coupling is HSE06's, less the 0.09 eV that the coupling takes from the gap in r²SCAN on this structure."], "on_the_method": {"known_error": "In our tests on 19 crystals other than halides to which it gave over 6 eV, HSE06 missed the measured gap, mostly an edge of absorption, by 0.65 eV on average, and was usually too narrow."}}, "run_times": {"this_property": ["HSE06 single point with band energies (28 atoms, 15 k-points, bands at 8 k-points): 38 s on 16 vCPUs (AMD EPYC).", "r²SCAN+SOC single point with band energies (28 atoms, 30 k-points, with a search for the band edges over many further k-points): 51 s on 16 vCPUs (AMD EPYC).", "Together these used 24 vCPU-minutes.", "Of these, the runs added for a study of the band edges with spin–orbit coupling (methods run: r²SCAN+SOC) used 14 vCPU-minutes.", "A calculation may also rest on runs that weren't added for it."]}}